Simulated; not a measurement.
{"formula": "Ga2CrSbO8", "space_group": "Cmmm", "property": "infrared spectrum", "method": {"name": "r²SCAN+U (U = 1 eV on Cr), from the harmonic vibrations at Γ and the Born charges, with those charges from Berry phases, and with the electronic permittivity in HSE06", "program": "dft", "known_error": "In our tests of r²SCAN on 200 measured infrared and Raman lines of 41 crystals, half of the frequencies were within 1.6% and nine in ten within 7%, soft ones worst, but no intensity was compared with a measurement; none of those tests was on a magnet."}, "notes": ["In our tests HSE06's electronic permittivity was 5% below the measured one in MnO, and 7 to 25% below PBEsol+U's in four oxides.", "By symmetry, the optical modes are 5Ag + 3B1g + 4B2g + 3B3g, seen in Raman spectra alone; 6B1u + 6B2u + 5B3u, seen in infrared spectra alone; and Au, seen in neither.", "Only a few kinds of bond are examined in naming a mode's motion, so it may also stretch others.", "The lines are at their harmonic, transverse frequencies. Stability away from Γ wasn't calculated. Intensities are areas, averaged over directions and for a mole of the formula as it's written. A relative one has the largest as 100, and is null where symmetry forbids the line. Brackets give the direction of the field that is absorbed. Only the main shares of the kinetic energy are given.", "The values leave out spin–orbit coupling.", "The remaining notes are on the crystal's structure and ground state.", "r²SCAN+U can choose the wrong magnetic order, or give one to a crystal that really has none."], "structure": {"cell": {"a": 6.294, "b": 6.465, "c": 5.997}, "sites": [["Ga", "4k", 0, 0, 0.2461], ["Cr", "2b", 0.5, 0, 0], ["Sb", "2c", 0.5, 0, 0.5], ["O", "4g", 0.2104, 0, 0], ["O", "4h", 0.1927, 0, 0.5], ["O", "8n", 0, 0.3068, 0.2389]], "relaxed_in": "r²SCAN+U (U = 1 eV on Cr)", "starting_structure": "a calculated one from the Alexandria database"}, "values": {"infrared_active_lines": 17, "strongest_line_cm-1": 144, "its_intensity_km_per_mol": 4376, "total_intensity_km_per_mol": 16014, "highest_polar_longitudinal_frequency_cm-1": 802, "lines": [{"frequency_cm-1": 141, "symmetry": "B1g", "relative_intensity": null, "raman_active": true, "kinetic_energy": "O 100%"}, {"frequency_cm-1": 144, "symmetry": "B1u (∥ c)", "relative_intensity": 11, "raman_active": false, "kinetic_energy": "Ga 40%, Sb 36%"}, {"frequency_cm-1": 144, "symmetry": "B3u (∥ a)", "relative_intensity": 100, "raman_active": false, "kinetic_energy": "O 53%, Ga 40%"}, {"frequency_cm-1": 148, "symmetry": "B2u (∥ b)", "relative_intensity": 0, "raman_active": false, "kinetic_energy": "Sb 60%, Cr 29%"}, {"frequency_cm-1": 169, "symmetry": "B2g", "relative_intensity": null, "raman_active": true, "kinetic_energy": "Ga 96%"}, {"frequency_cm-1": 187, "symmetry": "B3g", "relative_intensity": null, "raman_active": true, "kinetic_energy": "Ga 99%"}, {"frequency_cm-1": 241, "symmetry": "B3u (∥ a)", "relative_intensity": 0, "raman_active": false, "kinetic_energy": "Sb 50%, Cr 29%, O 20%"}, {"frequency_cm-1": 244, "symmetry": "B2u (∥ b)", "relative_intensity": 30, "raman_active": false, "kinetic_energy": "O 57%, Ga 42%"}, {"frequency_cm-1": 295, "symmetry": "B2u (∥ b)", "relative_intensity": 0, "raman_active": false, "kinetic_energy": "O 72%"}, {"frequency_cm-1": 302, "symmetry": "Ag", "relative_intensity": null, "raman_active": true, "kinetic_energy": "Ga 96%"}, {"frequency_cm-1": 317, "symmetry": "B1g", "relative_intensity": null, "raman_active": true, "kinetic_energy": "O 100%"}, {"frequency_cm-1": 328, "symmetry": "B2g", "relative_intensity": null, "raman_active": true, "kinetic_energy": "O 99%"}, {"frequency_cm-1": 341, "symmetry": "Au", "relative_intensity": null, "raman_active": false, "kinetic_energy": "O 100%"}, {"frequency_cm-1": 368, "symmetry": "B1u (∥ c)", "relative_intensity": 77, "raman_active": false, "kinetic_energy": "O 62%, Ga 21%"}, {"frequency_cm-1": 371, "symmetry": "B2u (∥ b)", "relative_intensity": 6, "raman_active": false, "kinetic_energy": "O 57%, Cr 33%"}, {"frequency_cm-1": 392, "symmetry": "B3u (∥ a)", "relative_intensity": 20, "raman_active": false, "kinetic_energy": "Cr 54%, Ga 27%"}, {"frequency_cm-1": 409, "symmetry": "B1u (∥ c)", "relative_intensity": 35, "raman_active": false, "kinetic_energy": "Cr 58%, O 23%"}, {"frequency_cm-1": 449, "symmetry": "B2g", "relative_intensity": null, "raman_active": true, "kinetic_energy": "O 100%"}, {"frequency_cm-1": 450, "symmetry": "B1g", "relative_intensity": null, "raman_active": true, "kinetic_energy": "O 100%"}, {"frequency_cm-1": 465, "symmetry": "B3u (∥ a)", "relative_intensity": 17, "raman_active": false, "kinetic_energy": "O 99%"}, {"frequency_cm-1": 481, "symmetry": "B3g", "relative_intensity": null, "raman_active": true, "kinetic_energy": "O 100%", "motion": "stretches Cr–O and Sb–O"}, {"frequency_cm-1": 524, "symmetry": "B2u (∥ b)", "relative_intensity": 4, "raman_active": false, "kinetic_energy": "O 97%", "motion": "stretches Cr–O"}, {"frequency_cm-1": 531, "symmetry": "B1u (∥ c)", "relative_intensity": 2, "raman_active": false, "kinetic_energy": "O 94%"}, {"frequency_cm-1": 548, "symmetry": "B2g", "relative_intensity": null, "raman_active": true, "kinetic_energy": "O 97%"}, {"frequency_cm-1": 556, "symmetry": "Ag", "relative_intensity": null, "raman_active": true, "kinetic_energy": "O 98%", "motion": "stretches Cr–O"}, {"frequency_cm-1": 563, "symmetry": "B3g", "relative_intensity": null, "raman_active": true, "kinetic_energy": "O 99%"}, {"frequency_cm-1": 613, "symmetry": "B1u (∥ c)", "relative_intensity": 1, "raman_active": false, "kinetic_energy": "O 87%"}, {"frequency_cm-1": 620, "symmetry": "B2u (∥ b)", "relative_intensity": 33, "raman_active": false, "kinetic_energy": "O 84%", "motion": "stretches Sb–O"}, {"frequency_cm-1": 635, "symmetry": "Ag", "relative_intensity": null, "raman_active": true, "kinetic_energy": "O 98%", "motion": "stretches Sb–O"}, {"frequency_cm-1": 676, "symmetry": "B3u (∥ a)", "relative_intensity": 28, "raman_active": false, "kinetic_energy": "O 90%", "motion": "stretches Sb–O"}, {"frequency_cm-1": 688, "symmetry": "B1u (∥ c)", "relative_intensity": 0, "raman_active": false, "kinetic_energy": "O 95%", "motion": "stretches Sb–O"}, {"frequency_cm-1": 727, "symmetry": "Ag", "relative_intensity": null, "raman_active": true, "kinetic_energy": "O 100%", "motion": "stretches Cr–O"}, {"frequency_cm-1": 815, "symmetry": "Ag", "relative_intensity": null, "raman_active": true, "kinetic_energy": "O 100%", "motion": "stretches Sb–O"}]}, "ground_state": {"method": "r²SCAN+U", "program": "dft", "energy_above_hull_meV_per_atom": 70, "magnetic_order": "antiferromagnetic"}, "notes_on_the_results": {"notes": ["The Born charges, as means over directions and each element's atoms, are 4.36 for Ga, 6.39 for Cr, 4.87 for Sb and −2.50 for O. A line's dipole needn't follow from the mean Born charges, since their principal values run from 3.49 to 5.30 for Ga, from 4.76 to 7.68 for Cr, from 2.67 to 7.85 for Sb and from −5.51 to −1.28 for O.", "The remaining notes are on the crystal's structure and ground state.", "In our tests on oxides of tetravalent or pentavalent Cr, so narrow a gap in r²SCAN with a U was typically a quarter of HSE06's. So it may be several times too narrow, though the only one that we could set against measurement was too wide."]}, "run_times": {"this_property": ["r²SCAN+U finite-difference Γ-point phonons with their ground state (24 atoms, 144 k-points, spin-polarised): 7.5 min on 16 vCPUs (Intel Xeon).", "r²SCAN+U single point with Berry-phase polarisation, 18 runs (24 atoms, 256 k-points, spin-polarised): 23 s to 2.7 min each on 16 vCPUs, summing to 24 min.", "HSE06 single point (24 atoms, 32 k-points, spin-polarised): 5.8 min on 16 vCPUs (Intel Xeon).", "HSE06 DFPT permittivity and Born charges with their ground state (24 atoms, 32 k-points, spin-polarised): 33 min on 32 vCPUs (Intel Xeon).", "Together these used 28 vCPU-hours."]}}